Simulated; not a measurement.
{"formula": "Bi3InS6", "space_group": "P2_1/m", "property": "band gap", "method": {"name": "HSE06, without phonons or spin–orbit coupling, but for the values that name the coupling", "program": "dft", "known_error": "In our tests on 56 compounds of Tl, Pb or Bi, HSE06 without spin–orbit coupling missed the measured gap by 0.5 eV on average, and was usually too wide."}, "notes": ["The change that spin–orbit coupling makes to the gap is from HSE06 made self-consistent with it.", "In our tests on 16 gaps under 4 eV, HSE06 with the coupling was 0.2 eV narrower than measured on average, and it can be 1 eV narrower in an ionic crystal.", "Coordinates of k are in the reciprocal axes of the conventional cell."], "caution": "The crystal's structure or ground state is in some doubt; see the notes after the results.", "structure": {"cell": {"a": 9.125, "b": 3.938, "c": 13.692, "beta": 87.48}, "sites": [["Bi", "2e", -0.0026, 0.25, 0.1544], ["Bi", "2e", 0.4789, 0.25, 0.7119], ["Bi", "2e", 0.818, 0.25, 0.4685], ["In", "2e", 0.6648, 0.25, 0.9588], ["S", "2e", 0.0901, 0.25, 0.4067], ["S", "2e", 0.157, 0.25, 0.9815], ["S", "2e", 0.1956, 0.25, 0.6901], ["S", "2e", 0.4996, 0.25, 0.1108], ["S", "2e", 0.4651, 0.25, 0.4093], ["S", "2e", 0.8196, 0.25, 0.7988]], "relaxed_in": "r²SCAN+rVV10", "starting_structure": "a calculated one from the Alexandria database"}, "values": {"band_gap_eV": 1.38, "gap_type": "indirect", "valence_top_at": "zone-boundary point k = (0.5, 0, 0)", "conduction_bottom_at": "Γ", "least_direct_gap_eV": 1.45, "least_direct_gap_at": "zone-boundary point k = (0.5, 0, 0)", "band_gap_with_spin_orbit_eV": 0.93, "least_direct_gap_with_spin_orbit_eV": 1.01}, "ground_state": {"method": "r²SCAN+rVV10", "program": "dft", "energy_above_hull_meV_per_atom": 29, "band_gap_eV": 1.02, "band_gap_with_spin_orbit_eV": 0.62, "magnetic_order": "none"}, "notes_on_the_results": {"notes": ["The remaining notes are on the crystal's structure and ground state.", "The crystal's relaxation moved far from the starting structure."]}, "run_times": {"this_property": ["HSE06 single point with band energies (20 atoms, 36 k-points, bands at 6 k-points): 38 s on 32 vCPUs (AMD EPYC).", "HSE06 single point with band energies (20 atoms, 10 k-points, bands at 1 k-point): 19 s on 16 vCPUs (AMD EPYC).", "HSE06+SOC single point with band energies (20 atoms, 10 k-points, bands at 1 k-point): 1.9 min on 32 vCPUs (AMD EPYC).", "Together these used 86 vCPU-minutes."]}}